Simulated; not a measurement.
{"fragment": "AlFI2", "formula": "AlFI2", "face": "CoAl(110)", "about": "Part of a network of reactions for the thermal atomic layer deposition of CoAl on itself. The slab was cut from the crystal at rev-vdW-DF2's lattice (a = 2.839 Å), and is 6.2 Å thick, with its lowest 50% of atoms held and Al and Co outermost. It's the face that NiAl and RhAl have lowest in rev-vdW-DF2, and its surface energy is 5% above that of CoAl's own lowest, (210), at the middle of the film's range of chemical potentials. In rev-vdW-DF2's tests of this slab with Cl, CO and an adatom, a finer k-mesh than the energies' moved an energy of adsorption by up to 0.02 eV (0.8%), a wider cell (where the site was the same) by 0.006 eV (0.3%), and more held layers by 0.04 eV (1.9%), where the percentages are of those energies' mean size. The clean slab has no moment in rev-vdW-DF2, but r²SCAN+rVV10 has a magnetic state that is 41 meV an atom lower, which isn't used.", "method": "Plane-wave PAW DFT. rev-vdW-DF2 made the structures and vibrations, from starts that learned potentials proposed, and r²SCAN+rVV10, optB88-vdW and RPBE are single points on those structures. optB88-vdW is close kin to rev-vdW-DF2, so their agreement shows little, and RPBE has no dispersion, so it binds large fragments too weakly. A star marks what is adsorbed. Each fragment is alone in its cell on a clean face, where a film that grows is crowded and rough. Energies are electronic, with no zero-point energy unless they say so. The slab is Al32Co32, with its lowest 32 atoms held, in a cell of 0.91 nm² by 22.5 Å, with a dipole correction. Its k-mesh is 2×2 shifted for structures and 3×3 shifted for energies, which are extrapolated from a Gaussian smearing of 0.2 eV. Each energy had a search for lower electronic states. rev-vdW-DF2's also tested for a magnet, and the other methods have spin only where it found one. Free molecules and solids were relaxed in rev-vdW-DF2 too, in cells and meshes of their own, and each method has one cutoff for them and the slab. Atoms count as bonded within 1.22 times the sum of their covalent radii plus 0.1 Å, and hollows of different stacking aren't told apart. Wavenumbers are with the slab held still, so by the reduced mass the stretch of a bond to one of its atoms is too low, by up to about half where that atom is much the lighter.", "search": "The learned potential PET-MAD relaxed 112 starts, which were made by docking it at random sites. It then tried 64 changes to the lowest. Another learned potential relaxed 144 more starts. DFT relaxed 2 of the proposed structures.", "known_errors": ["Against 9 binding energies of H, O and small molecules on Ru, Rh and Ir, derived from measurements, the mean absolute error was 0.33 eV (29% of the mean size) in rev-vdW-DF2, 0.49 (43%) in r²SCAN+rVV10, 0.33 (29%) in optB88-vdW and 0.29 (25%) in RPBE. In rev-vdW-DF2, all of them were too strong. RPBE's error is mostly that of NH₃ and two alkanes, which it binds too weakly or not at all. In rev-vdW-DF2, 7 differences between them of over 0.2 eV (0.61 on average) were 25% off, and 100% had the right sign. So rev-vdW-DF2 missed our pass mark (0.2 eV and 25%, with differences under 50% off and 85% right in sign). Trends between faces are barely tested. No measured case had a halogen, a precursor or a large ligand, or was on Mo or a compound.", "In all 26 whole reactions that were checked against tabulated enthalpies (of metal halides, carbonyls and RuO₄), all four methods put the way from the gaseous precursor to the film too far uphill, by a mean 1.6 to 1.9 eV a molecule (47% to 57% of the mean size). Their spread doesn't show this error, and how it's shared among the steps is unknown.", "A random 75 early fragments were searched again, about three times as hard and from another seed. In rev-vdW-DF2 that found a state over 0.1 eV lower (3% of a mean formation energy) in 6 of them, by at most 0.8 eV. The larger ones among them had had about 50 to 65 starts on PET-MAD, where later ones have 112."], "first_starts_that_became_something_else_on_PET-MAD": {"AlF* + 2 I*": 64, "AlFI* + I*": 40}, "adsorption_energy_eV": {"reaction": "AlFI2(g) → AlFI2*", "rev-vdW-DF2": -3.51, "r²SCAN+rVV10": -3.89, "optB88-vdW": -3.31, "RPBE": -2.18, "range": "1.71 eV, 53% of their mean size (0.58 eV without RPBE)", "signs": "agree"}, "formation_energy_eV": {"reaction": "Al(solid) + HF(g) + 2 HI(g) → AlFI2* + 1.5 H2(g)", "rev-vdW-DF2": -6.55, "r²SCAN+rVV10": -7.04, "optB88-vdW": -6.62, "RPBE": -5.13, "range": "1.91 eV, 30% of their mean size (0.49 eV without RPBE)", "signs": "agree"}, "desorption": {"about": "Whole, by detailed balance with an ideal gas, assuming that every collision sticks with no barrier, on 15 sites a nm². It may react sooner. The adsorbate's atoms vibrate harmonically on a rigid slab, with imaginary modes and those under 50 cm⁻¹ raised to that, which understates the entropy of what is loosely bound.", "°C": [200, 300, 400], "rev-vdW-DF2_zero_point_change_on_adsorbing_eV": 0.01, "free_energy_of_adsorption_at_10_Pa_eV": {"rev-vdW-DF2": [-2.14, -1.87, -1.6], "r²SCAN+rVV10": [-2.52, -2.25, -1.98], "optB88-vdW": [-1.94, -1.67, -1.4], "RPBE": [-0.81, -0.54, -0.27]}, "log10_rate_constant_per_s": {"rev-vdW-DF2": [-19.1, -12.8, -8.4], "r²SCAN+rVV10": [-23.2, -16.1, -11.2], "optB88-vdW": [-17.0, -11.0, -6.9], "RPBE": [-4.9, -1.1, 1.6], "range": [18.3, 15.0, 12.8], "range_without_RPBE": [6.2, 5.1, 4.3]}}, "in_rev-vdW-DF2": {"bonded": "Al to 2 Al and 2 Co; I to 2 Al and 2 Co (×2)", "bonds_to_the_slab_Å": {"Al1–Co(s)": [2.34, 2.34], "Al1–Al(s)": [2.8, 2.81], "I3–Co(s)": [2.56, 2.74], "I3–Al(s)": [3.08, 3.08], "I4–Co(s)": [2.56, 2.74], "I4–Al(s)": [3.07, 3.08]}, "own_bonds_Å": {"Al1–F2": 1.66, "Al1–I3": 3.12, "Al1–I4": 3.13}, "bader_charge_e": 0.09, "bader_charges_e": {"Al1": 1.66, "F2": -0.88, "I3": -0.34, "I4": -0.34}, "work_function_eV": {"clean": 5.0, "with_it": 4.96}, "d_band_centre_of_the_bonded_atoms_when_clean_eV": -0.72, "largest_move_of_a_slab_atom_Å": 0.19, "wavenumbers_cm-1": "30 31 64 67 76 105 116 148 175 211 234 811", "structure_Å": "Al1 0.00 0.00 1.83; F2 0.01 0.00 3.50; I3 -1.80 -2.53 2.17; I4 1.78 2.55 2.16; Al(s) -1.70 1.20 -0.06; Al(s) 1.69 -1.19 -0.06; Co(s) 0.82 1.18 -0.01; Co(s) -0.84 -1.17 -0.01; Al(s) 0.07 -3.53 -0.07; Al(s) -3.36 -1.09 -0.07; Co(s) -2.43 -3.42 -0.15; Al(s) -0.09 3.54 -0.07; Al(s) 3.35 1.11 -0.07; Co(s) 2.42 3.43 -0.15"}, "doubts": ["Some of these results are doubtful; see the notes after them."], "notes_on_the_results": {"doubts": ["In DFT 1 of its 2 starts didn't stay whole, and the lowest of those became AlFI* + I*, so this minimum may be a high and short-lived one, whose energy is no guide to how strongly the face binds it."]}, "run_times": ["a search for a fragment's poses with the learned potential PET-MAD (68 atoms): 555 s on 16 vCPUs (Intel Xeon).", "relaxations with a learned potential, and not DFT (68 atoms): 17 s on one shared H100.", "rev-vdW-DF2 relaxation of a slab, 3 runs (64 to 68 atoms): 17 to 108 s each on 16 vCPUs (AMD EPYC).", "rev-vdW-DF2 single point on a slab, with a search for lower electronic states, 3 runs (64 to 68 atoms): 11 to 247 s each on 16 vCPUs (AMD EPYC).", "r²SCAN+rVV10 single point on a slab, with a search for lower electronic states, 2 runs (64 to 68 atoms): 62 to 70 s each on 16 vCPUs (AMD EPYC).", "optB88-vdW single point on a slab, with a search for lower electronic states, 2 runs (64 to 68 atoms): 23 to 39 s each on 16 vCPUs (AMD EPYC, Intel Xeon).", "RPBE single point on a slab, with a search for lower electronic states, 2 runs (64 to 68 atoms): 15 to 75 s each on 16 vCPUs (AMD EPYC, Intel Xeon).", "rev-vdW-DF2 force constants of an adsorbate by finite differences in the DFT code (68 atoms): 402 s on 16 vCPUs (AMD EPYC)."]}